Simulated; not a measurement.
{"formula": "C", "crystal": "diamond", "space_group": "Fd-3m", "property": "how much a point defect lowers the lattice thermal conductivity", "of": {"defect": "Pd on C's site", "site": "8a (0.125, 0.125, 0.125)", "charge": 1, "unpaired_electrons": 1, "guest's_distance_from_that_site_in_r²SCAN_Å": 0.1, "masses_amu": {"Pd": 106.4, "C": 12.0}, "1e20_per_cm3_as_percent_of_the_atoms": 0.056}, "series": ["Defects on C's site in diamond, at a charge of +1, as scatterers of heat", "Pd on C's site in diamond, at each charge, as a scatterer of heat", "Pd on C's site in different crystals, at a charge of +1, as a scatterer of heat"], "method": {"programs": "VASP 6.6.1 for the forces, phono3py 4.13 for three-phonon scattering and the Boltzmann equation, FourPhonon 1.3 for four-phonon scattering, and our own scripts for the sum over the three lowest branches, isotope scattering (by Tamura's formula), relaxations, force constants and T-matrix", "steps": ["The defect's spin and starting structure were taken from a separate search of ours in VASP, among several structures. By that search's energies in r²SCAN, set against HSE06's band edges, this is its stable charge for Fermi levels from 1.19 to 2.47 eV above the valence-band top, in a gap of 5.3 eV.", "It was relaxed in r²SCAN in supercells of 64 and 216 sites, and from r²SCAN's structure in HSE06 and in PBEsol in 64, each at that method's own lattice constants, in a uniform background charge, with its spin held. Its distances and stretching constants are given for the large supercell in r²SCAN, and for the small one in the other two. ", "In each of those, force constants were calculated for the guest and its first neighbours, and for any far-moved or spin-bearing atoms and their neighbours, by moves of ±0.02 Å, with symmetry used for equivalent atoms. In r²SCAN's small supercell that was done for the nearest 17 atoms, out to about the second neighbours, and every method takes the outer ones' part from there. HSE06 and PBEsol take the change from the small supercell to the large one from r²SCAN. Further out, to about 7 Å, the change in the force constants comes from the defect's strain and the pure crystal's third-order constants.", "Each phonon's rate of scattering is the T-matrix's, which holds to all orders for one defect in an endless crystal (after Mingo and others, 2010). It's averaged over the defect's orientations, multiplied by the concentration, and added to the phonon's other rates. A rate that is given for a frequency is a weighted mean over the phonons within about 12% of it, each scaled to it as the fourth power (or within about 20% and as the square, for the pure crystal's). So near a sharp resonance it can be far from the rate at that very frequency. Mass and bonds interfere, so their separate parts don't add up to the whole. A resonance here is a frequency at which one scattering channel's phase shift rises through an odd multiple of π/2, where that channel scatters as strongly as it can. It may be sharp or very broad, and is counted only if the shift goes on by at least 0.1π before it falls back. The shifts are found with the crystal's spectrum smoothed over about 0.2% of its highest frequency, so a resonance that needs a sharper feature of that spectrum, such as a flat band's edge, isn't counted. In 200 tests on coarser grids of frequencies and wavevectors, 96% gave the same result within 3%. In the others the lowest resonance moved by up to 60%, or was found on only one grid.", "The pure crystal was relaxed in each method, at 0 K and with no thermal expansion. HSE06's was relaxed in r²SCAN with the hybrid's change in the forces and stress added, as found in a supercell of 64 atoms.", "Its harmonic force constants come from moving each atom by ±0.02 Å, in r²SCAN in a supercell of 216 atoms. HSE06's and PBEsol's are those, plus the method's own difference from r²SCAN in 64 atoms. Each supercell has one k-point, away from Γ, and a cutoff of 420 eV.", "Its third- and fourth-order constants were fitted to the forces in small, randomly shaken supercells, in r²SCAN and in PBEsol. HSE06 has no fit of its own. It takes r²SCAN's, with the third order multiplied by 1.06, the ratio of the two methods' cubic forces in one shaken supercell.", "The conductivity is the lattice's alone, with three-phonon, four-phonon and natural isotope scattering, and is a mean over directions unless one is named. Relaxation times were summed over a mesh of 29,791 wavevectors, except in the three lowest branches, which our own script summed over 6,000 distinct ones that crowd towards Γ. There the three- and four-phonon rates are interpolated, with the three-phonon ones near Γ calculated on meshes two and four times as fine. For longer waves than were calculated, both are taken to fall as the square of the frequency. What the full solution of the Boltzmann equation adds to the relaxation times' result was taken from a mesh of 9,261 wavevectors, and the tunnelling between branches was added."], "known_error": "This method missed our pass mark against measurements at 300 K. For 11 impurities that give few free carriers, r²SCAN's added thermal resistivity is typically off by a factor of 1.6, either way, where the mark was 1.5. The worst three are off by 2.5 to 3, and the conductivity itself typically by 22%. Of 21 pairs of their samples that differ clearly, 15 are in the right order. A twelfth impurity gave no result. It's much worse for dopants that give free carriers. For five in Si, 3C-SiC and GaN, the measured added resistivity is typically four times r²SCAN's, and can be far more, probably because the carriers' own scattering is left out. So these values aren't those of a crystal with that many free carriers. The change in the force constants is cut off beyond the nearest atoms, in every method alike. Against r²SCAN's own forces for a frozen sound wave, on ten dopants, that put the bonds' part of the scattering off by about 10% in the middle of the acoustic band, and by a typical factor of 1.5 (2.7 at worst) at the lowest frequencies tested, either way. Against published calculations of 12 defects, r²SCAN's added resistivity is within 40% for nine. For three shallow dopants it's about two to four times smaller than theirs, which we haven't explained."}, "results": {"r²SCAN": {"mean_conductivity_at_300_K_without_free_carriers_W_per_m_K": {"pure": 2250, "1e17 per cm³": 2210, "1e18 per cm³": 2030, "1e19 per cm³": 1310, "1e20 per cm³": 402, "1e21 per cm³": 92.1}, "defects_per_cm3_that_lower_it_by": {"a tenth": 1e+18, "half": 1.5e+19}, "with_1e20_defects_per_cm3": {"fall_at_300_K_percent": 82, "added_thermal_resistivity_at_300_K_m_K_per_kW": 2.0, "conductivity_at_300_K_with_part_of_the_scattering_W_per_m_K": {"the change of mass alone": 522, "the change of the bonds alone": 477}, "other_conductivities_W_per_m_K": {"at 200 K": {"pure": 4770, "with_defects": 484}, "at 400 K": {"pure": 1540, "with_defects": 397}, "at 600 K": {"pure": 964, "with_defects": 371}, "with boundaries that limit free paths to 20 nm, at 300 K": {"pure": 77.9, "with_defects": 61.1}, "with boundaries that limit free paths to 100 nm, at 300 K": {"pure": 314, "with_defects": 157}, "with boundaries that limit free paths to 1000 nm, at 300 K": {"pure": 1220, "with_defects": 271}}, "below_which_half_of_the_heat_is_carried_by_relaxation_times_at_300_K": {"frequency_THz": {"pure": 14}, "free_path_nm": {"pure": 500}}, "mean_scattering_rates_of_phonons_at_300_K_per_ns": {"4 THz": {"by_the_defects": 220, "by_their_mass_alone": 4.5, "by_their_bonds_alone": 3.5, "in_the_pure_crystal": 4.3}, "6 THz": {"by_the_defects": 440, "by_their_mass_alone": 64, "by_their_bonds_alone": 35, "in_the_pure_crystal": 8.7}, "8 THz": {"by_the_defects": 59, "by_their_mass_alone": 860, "by_their_bonds_alone": 370, "in_the_pure_crystal": 13}, "12 THz": {"by_the_defects": 100, "by_their_mass_alone": 120, "by_their_bonds_alone": 160, "in_the_pure_crystal": 19}, "16 THz": {"by_the_defects": 150, "by_their_mass_alone": 62, "by_their_bonds_alone": 140, "in_the_pure_crystal": 21}, "24 THz": {"by_the_defects": 120, "by_their_mass_alone": 76, "by_their_bonds_alone": 100, "in_the_pure_crystal": 40}}}, "lowest_resonance": {"frequency_THz": 4.5}, "the_guest's_neighbours": [{"to": "4 C", "distance_Å": 1.86, "stretching_constant_eV_per_Å2": 25.9}], "C's_neighbours_in_the_pure_crystal": [{"to": "4 C", "distance_Å": 1.54, "stretching_constant_eV_per_Å2": 13.8}], "principal_stiffnesses_against_moving_that_atom_alone_eV_per_Å2": {"Pd": [36.8, 36.8, 45.3], "C in the pure crystal": [46.2, 46.2, 46.2]}}, "HSE06": {"mean_conductivity_at_300_K_without_free_carriers_W_per_m_K": {"pure": 2510, "1e17 per cm³": 2460, "1e18 per cm³": 2240, "1e19 per cm³": 1430, "1e20 per cm³": 432, "1e21 per cm³": 98.0}, "defects_per_cm3_that_lower_it_by": {"a tenth": 9e+17, "half": 1.4e+19}, "with_1e20_defects_per_cm3": {"fall_at_300_K_percent": 83, "added_thermal_resistivity_at_300_K_m_K_per_kW": 1.9, "conductivity_at_300_K_with_part_of_the_scattering_W_per_m_K": {"the change of mass alone": 558, "the change of the bonds alone": 522}, "other_conductivities_W_per_m_K": {"at 200 K": {"pure": 5440, "with_defects": 520}, "at 400 K": {"pure": 1700, "with_defects": 427}, "at 600 K": {"pure": 1060, "with_defects": 403}, "with boundaries that limit free paths to 20 nm, at 300 K": {"pure": 79.3, "with_defects": 62.5}, "with boundaries that limit free paths to 100 nm, at 300 K": {"pure": 323, "with_defects": 163}, "with boundaries that limit free paths to 1000 nm, at 300 K": {"pure": 1300, "with_defects": 286}}, "below_which_half_of_the_heat_is_carried_by_relaxation_times_at_300_K": {"frequency_THz": {"pure": 14}, "free_path_nm": {"pure": 580}}, "mean_scattering_rates_of_phonons_at_300_K_per_ns": {"4 THz": {"by_the_defects": 370, "by_their_mass_alone": 4.1, "by_their_bonds_alone": 3.5, "in_the_pure_crystal": 3.3}, "6 THz": {"by_the_defects": 420, "by_their_mass_alone": 56, "by_their_bonds_alone": 37, "in_the_pure_crystal": 6.9}, "8 THz": {"by_the_defects": 53, "by_their_mass_alone": 810, "by_their_bonds_alone": 420, "in_the_pure_crystal": 11}, "12 THz": {"by_the_defects": 100, "by_their_mass_alone": 130, "by_their_bonds_alone": 170, "in_the_pure_crystal": 17}, "16 THz": {"by_the_defects": 150, "by_their_mass_alone": 64, "by_their_bonds_alone": 130, "in_the_pure_crystal": 19}, "24 THz": {"by_the_defects": 120, "by_their_mass_alone": 75, "by_their_bonds_alone": 110, "in_the_pure_crystal": 38}}}, "lowest_resonance": {"frequency_THz": 4.4}, "the_guest's_neighbours": [{"to": "4 C", "distance_Å": 1.84, "stretching_constant_eV_per_Å2": 27.3}], "C's_neighbours_in_the_pure_crystal": [{"to": "4 C", "distance_Å": 1.53, "stretching_constant_eV_per_Å2": 15.6}], "principal_stiffnesses_against_moving_that_atom_alone_eV_per_Å2": {"Pd": [36.7, 36.7, 46.5], "C in the pure crystal": [48.9, 48.9, 48.9]}}, "PBEsol": {"mean_conductivity_at_300_K_without_free_carriers_W_per_m_K": {"pure": 2220, "1e17 per cm³": 2180, "1e18 per cm³": 1990, "1e19 per cm³": 1260, "1e20 per cm³": 372, "1e21 per cm³": 79.3}, "defects_per_cm3_that_lower_it_by": {"a tenth": 9.6e+17, "half": 1.4e+19}, "with_1e20_defects_per_cm3": {"fall_at_300_K_percent": 83, "added_thermal_resistivity_at_300_K_m_K_per_kW": 2.2, "conductivity_at_300_K_with_part_of_the_scattering_W_per_m_K": {"the change of mass alone": 522, "the change of the bonds alone": 437}, "other_conductivities_W_per_m_K": {"at 200 K": {"pure": 4770, "with_defects": 417}, "at 400 K": {"pure": 1510, "with_defects": 378}, "at 600 K": {"pure": 934, "with_defects": 358}, "with boundaries that limit free paths to 20 nm, at 300 K": {"pure": 79.5, "with_defects": 62.0}, "with boundaries that limit free paths to 100 nm, at 300 K": {"pure": 319, "with_defects": 157}, "with boundaries that limit free paths to 1000 nm, at 300 K": {"pure": 1210, "with_defects": 264}}, "below_which_half_of_the_heat_is_carried_by_relaxation_times_at_300_K": {"frequency_THz": {"pure": 14}, "free_path_nm": {"pure": 490}}, "mean_scattering_rates_of_phonons_at_300_K_per_ns": {"4 THz": {"by_the_defects": 950, "by_their_mass_alone": 4.8, "by_their_bonds_alone": 11, "in_the_pure_crystal": 4.1}, "6 THz": {"by_the_defects": 370, "by_their_mass_alone": 74, "by_their_bonds_alone": 270, "in_the_pure_crystal": 8.2}, "8 THz": {"by_the_defects": 57, "by_their_mass_alone": 850, "by_their_bonds_alone": 440, "in_the_pure_crystal": 13}, "12 THz": {"by_the_defects": 130, "by_their_mass_alone": 110, "by_their_bonds_alone": 130, "in_the_pure_crystal": 19}, "16 THz": {"by_the_defects": 150, "by_their_mass_alone": 61, "by_their_bonds_alone": 140, "in_the_pure_crystal": 22}, "24 THz": {"by_the_defects": 120, "by_their_mass_alone": 80, "by_their_bonds_alone": 99, "in_the_pure_crystal": 42}}}, "lowest_resonance": {"frequency_THz": 3.7}, "the_guest's_neighbours": [{"to": "4 C", "distance_Å": 1.85, "stretching_constant_eV_per_Å2": 26.3}], "C's_neighbours_in_the_pure_crystal": [{"to": "4 C", "distance_Å": 1.54, "stretching_constant_eV_per_Å2": 14.2}], "principal_stiffnesses_against_moving_that_atom_alone_eV_per_Å2": {"Pd": [35.3, 35.3, 44.0], "C in the pure crystal": [45.1, 45.1, 45.1]}}}, "agreement": "At 300 K, 1e20 of these defects per cm³ lower the mean conductivity by 82% in r²SCAN, 83% in HSE06 and 83% in PBEsol. So the methods agree closely on the added resistivity, whose largest value is 1.17 times the smallest. Beside that of the C that it replaces, the guest's mean stiffness is 14% lower in r²SCAN, 18% lower in HSE06 and 15% lower in PBEsol. In every method the changes of mass and of the bonds scatter about equally. The lowest resonance is at 4.5 THz in r²SCAN, 4.4 THz in HSE06 and 3.7 THz in PBEsol.", "structure": {"host": {"cell_in_Å": {"r²SCAN": {"a": 3.561}, "HSE06": {"a": 3.543}, "PBEsol": {"a": 3.555}}, "sites_in_r²SCAN": [["C", "8a", 0.125, 0.125, 0.125]], "origin_choice": 2, "starting_structure": "a measured one from the Crystallography Open Database"}, "the_guest's_place_in_r²SCAN_as_fractions_of_the_cell": [0.108, 0.142, 0.142], "nearby_atoms_in_r²SCAN_in_Å_from_the_guest_with_x_along_a_and_y_in_the_plane_of_a_and_b": [["Pd", 0.0, 0.0, 0.0], ["C", 1.12, -1.12, 0.96], ["C", 1.12, 0.96, -1.12], ["C", -0.96, -1.12, -1.12], ["C", -1.08, 1.08, 1.08], ["C", 0.04, 1.78, 1.78], ["C", -1.78, -0.04, 1.78], ["C", -1.78, 1.78, -0.04], ["C", -1.74, -1.87, -0.07], ["C", 1.87, 1.74, -0.07], ["C", 0.07, 1.74, -1.87], ["C", -1.74, -0.07, -1.87], ["C", 0.07, -1.87, 1.74], ["C", 1.87, -0.07, 1.74], ["C", 0.06, -1.88, -1.88], ["C", 1.88, -0.06, -1.88], ["C", 1.88, -1.88, -0.06]]}, "notes": {"on all the methods": ["These values are for this defect alone, spread at random, with no clusters or precipitates. The higher concentrations may be far more than the crystal can dissolve.", "A charged defect comes with free carriers or with other defects that balance its charge, and their own scattering is left out, as is any heat that carriers conduct. For a shallow dopant, the free carriers can scatter more than the dopant does.", "Scattering by the defect's spin, or by its hopping between equivalent distortions, is left out.", "Spin–orbit coupling is left out.", "In r²SCAN, the added resistivity at 1e20 per cm³ changes by 1.3% without the finest mesh of wavevectors, by relaxation times, and by 0.25% if the second neighbours' own force constants come from the strain alone.", "The pure crystal's own force constants and scattering rates were calculated once beforehand, in 65 core-hours, which the runs below leave out.", "VASP prints its BRMIX warning once in a charged cell's first, rough run, since that starts from neutral atoms' density. That one is harmless."]}, "run_times": ["r²SCAN relaxation in VASP, 3 runs (64 to 216 atoms): 176 to 1,020 s each on 32 vCPUs (AMD EPYC, Intel Xeon).", "r²SCAN relaxation in VASP, 2 runs (64 atoms): 72 to 226 s each on 16 vCPUs (AMD EPYC).", "r²SCAN force constants in VASP (64 atoms): 883 s on 16 vCPUs (Intel Xeon).", "the change in the force constants, and the supercell's stability, 4 runs: 2 to 3 s each on 4 vCPUs (AMD EPYC).", "r²SCAN force constants in VASP, 4 runs (216 atoms): 903 to 1,226 s each on 32 vCPUs (AMD EPYC, Intel Xeon).", "the T-matrix, and the Boltzmann equation in phono3py, 3 runs: 290 to 376 s each on 16 vCPUs (AMD EPYC, Intel Xeon).", "the scattering's phase shifts, for any resonances, 3 runs: 68 to 96 s each on 16 vCPUs (AMD EPYC).", "HSE06 relaxation in VASP (64 atoms): 275 s on 16 vCPUs (AMD EPYC).", "HSE06 single point, with the orbitals' phases, in VASP (64 atoms): 130 s on 16 vCPUs (AMD EPYC).", "HSE06 force constants in VASP (64 atoms): 1,760 s on 16 vCPUs (Intel Xeon).", "PBEsol relaxation in VASP (64 atoms): 57 s on 16 vCPUs (AMD EPYC).", "PBEsol force constants in VASP (64 atoms): 383 s on 16 vCPUs (AMD EPYC)."]}